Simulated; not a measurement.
{"material": "Sr₀.₅Pb₀.₅Zr₀.₂₅Ti₀.₇₅O₃/PbZrO₃ on SrSnO₃(001)", "family": "junctions of perovskite oxides", "design": {"substrate": "SrSnO3", "face": "001", "first": "Sr0.5Pb0.5Zr0.25Ti0.75O3", "second": "PbZrO3"}, "junction": "Sr₀.₅Pb₀.₅Zr₀.₂₅Ti₀.₇₅O₃/PbZrO₃ on SrSnO₃(001)", "structure": "perovskite", "substrate": "SrSnO₃", "face": "(001)", "method": {"program": "dft", "version": "0.2.0 for most permittivities and relaxations of superlattices", "settings": "PAW at 520 eV. Each layer is relaxed in r²SCAN as a strained bulk crystal. Its band edges are those of a dielectric-dependent hybrid, which is PBE0 with its share of exact exchange set once to the inverse of the layer's electronic permittivity in r²SCAN. r²SCAN adds the shifts from a finer k-mesh and from spin–orbit coupling. The potentials at the atoms of an r²SCAN superlattice line up the two layers, whose middles are held while the interfaces relax, and the barriers are the mean of its two interfaces'."}, "check_against_measurements": {"summary": "The barrier for holes was compared with five measured junctions (Schafranek et al., 2011; Treske et al., 2015; Baniecki et al., 2017; Kim et al., 2019; Hoffmann et al., 2026), which are too few for a verdict. Two of the five are photoemission values that their authors think 0.3 and 0.4 eV too small, and two more junctions were left out since laboratories disagree. Its mean error was 0.58 eV in a value, more than the measured values' mean size of 0.34 eV, and 0.43 eV in a change between two junctions, which beats predicting no change (0.73 eV) only through one of the five. Two barriers calculated as 1.1 eV were measured as 0.16 and 0.30 eV, and one calculated as −0.54 eV as 0.15 eV. HSE06, which hadn't been chosen beforehand, did better on the same five, with 0.37 eV in a value and 0.16 eV in a change. The barrier for electrons did worse than predicting no change, with a mean error of 1.2 eV on six junctions, whose values were derived from valence offsets and gaps, or from tunnelling fits that their authors call underestimates (Kim et al., 2017 and 2019; Cho et al., 2021). Alloys and the gaps are unchecked.", "properties": {"barrier for holes": {"bar": "missed, with too few cases, an error in a change of 0.43 eV, against a bar of 0.35 and 0.73 for predicting no change, and an error in a value of 0.58 eV, against a bar of 0.17", "least_change_taken_as_resolved": "0.75 eV"}}, "failed": {"barrier for electrons": "an error in a change of 0.83 eV, against a bar of 0.13 and 0.27 for predicting no change"}}, "warnings": "An alloy is one small ordered cell, the interfaces are undoped, and the atoms don't vibrate. Whether a layer could be grown, or would relax its strain, separate or take another structure, is untested. Each bulk layer keeps a centre of inversion, so a ferroelectric is calculated unpolarised. The superlattice's free planes can polarise. In five junctions with a titanate, barring their moves in the plane changed the r²SCAN line-up by up to 0.05 eV. Relaxed in the DFT code's r²SCAN, eleven alloys' lattice constants lay from 0.1% below to 0.8% above the interpolated ones, so an alloy's strains can be out by that much. Two B cations in equal amounts are in rock-salt order, whose gap may be far from a random alloy's. The layers share an AO plane at one interface and a BO₂ plane at the other, and the barriers are the mean of the two. Those planes leave no charge even where the cations' valences differ, so any electron gas is left out.", "definitions": "The barrier for electrons is the second layer's conduction edge less the first's, and that for holes is the first's valence edge less the second's. Of the four methods, the last is the result, and the only one that the check against measurements speaks of. The substrate only sets the lattice in the plane. Strain is positive under tension, against a lattice that in an alloy is interpolated linearly between calculated ones.", "barriers_from_the_first_layer_into_the_second_eV": {"r²SCAN": {"electrons": 1.221, "holes": 0.034}, "HSE06": {"electrons": 0.92, "holes": 0.04}, "dielectric-dependent hybrid": {"electrons": 0.98, "holes": 0.061}, "that hybrid with spin–orbit coupling": {"electrons": 0.636, "holes": 0.074}}, "calculated_alignment": "between straddling and staggered, as one barrier is under 0.1 eV", "layers": [{"material": "Sr₀.₅Pb₀.₅Zr₀.₂₅Ti₀.₇₅O₃", "is_an_ordered_model_of_an_alloy": true, "strains_along_the_cell_vectors_in_the_plane_percent": [1.92, 1.92], "principal_strains_in_the_plane_percent": [1.92, 1.92], "strain_along_the_growth_percent": -1.3, "mean_bonds_A": {"Zr–O": 2.086, "Ti–O": 1.991}, "mean_B_O_B_angles_degrees": {"in the plane": 168.4, "across the plane": 164.9}, "electronic_permittivity_r2scan": 6.09, "share_of_exact_exchange": 0.164, "orbitals_of_the_edges_r2scan": {"valence": {"O 2p": 0.765, "Pb 6s": 0.224, "Pb 6p": 0.007}, "conduction": {"O 2p": 0.007, "Ti 3d": 0.991}}, "gap_eV": {"r²SCAN": 1.807, "HSE06": 2.664, "dielectric-dependent hybrid": 2.708, "that hybrid with spin–orbit coupling": 2.683}, "structure_before_relaxing_A": {"symbols": ["O", "O", "O", "O", "O", "O", "O", "O", "O", "O", "O", "O", "Zr", "Ti", "Ti", "Ti", "Sr", "Pb", "Sr", "Pb"], "cell": [[5.723, 0.0, 0.0], [0.0, 5.723, 0.0], [0.0, 0.0, 7.850744]], "positions": [[1.287675, 1.573825, -0.196264], [4.149175, 1.287675, 0.196264], [1.573825, 4.435325, -0.196264], [4.435325, 4.149175, 0.196264], [0.286157, 0.0, 1.962686], [2.575343, 2.8615, 1.962686], [1.287675, 1.573825, 4.121636], [4.149175, 1.287675, 3.729108], [1.573825, 4.435325, 4.121636], [4.435325, 4.149175, 3.729108], [-0.286157, 0.0, 5.888058], [3.147657, 2.8615, 5.888058], [0.0, 0.0, 0.0], [2.8615, 2.8615, 0.0], [0.0, 0.0, 3.925372], [2.8615, 2.8615, 3.925372], [2.8615, 0.0, 1.962686], [0.0, 2.8615, 1.962686], [2.8615, 0.0, 5.888058], [0.0, 2.8615, 5.888058]]}, "structure_after_relaxing_A": {"symbols": ["O", "O", "O", "O", "O", "O", "O", "O", "O", "O", "O", "O", "Zr", "Ti", "Ti", "Ti", "Sr", "Pb", "Sr", "Pb"], "cell": [[5.723, 0.0, 0.0], [0.0, 5.723, 0.0], [-0.002656, -0.001257, 7.837865]], "positions": [[1.496111, 1.453267, 7.624346], [4.218348, 1.448568, 0.209722], [1.501996, 4.273175, 7.628143], [4.224233, 4.268475, 0.21352], [0.288125, 0.001598, 2.040548], [2.629342, 2.859249, 1.986184], [1.441619, 1.420068, 4.114263], [4.278486, 1.419896, 3.726371], [1.441858, 4.301847, 4.111494], [4.278725, 4.301675, 3.723602], [5.432219, -0.002855, 5.797317], [3.091002, 2.862494, 5.851681], [-0.0, -0.0, 0.0], [2.8615, 2.8615, 0.0], [-0.001328, -0.000629, 3.918933], [2.860172, 2.860871, 3.918933], [2.848683, -0.000792, 2.000162], [-0.121176, 2.861676, 2.028794], [2.871661, -0.000465, 5.837703], [0.11852, 2.860067, 5.809071]]}}, {"material": "PbZrO₃", "is_an_ordered_model_of_an_alloy": false, "strains_along_the_cell_vectors_in_the_plane_percent": [-2.1, -2.1], "principal_strains_in_the_plane_percent": [-2.1, -2.1], "strain_along_the_growth_percent": 2.01, "mean_bonds_A": {"Zr–O": 2.096}, "mean_B_O_B_angles_degrees": {"in the plane": 154.2, "across the plane": 161.2}, "electronic_permittivity_r2scan": 5.95, "share_of_exact_exchange": 0.168, "orbitals_of_the_edges_r2scan": {"valence": {"O 2p": 0.755, "Pb 6s": 0.236}, "conduction": {"O 2s": 0.145, "O 2p": 0.088, "Zr 4s": 0.011, "Zr 5s": 0.011, "Zr 4d": 0.055, "Pb 6p": 0.688}}, "gap_eV": {"r²SCAN": 3.062, "HSE06": 3.624, "dielectric-dependent hybrid": 3.75, "that hybrid with spin–orbit coupling": 3.392}, "structure_before_relaxing_A": {"symbols": ["O", "O", "O", "O", "O", "O", "O", "O", "O", "O", "O", "O", "Zr", "Zr", "Zr", "Zr", "Pb", "Pb", "Pb", "Pb"], "cell": [[5.723, 0.0, 0.0], [0.0, 5.723, 0.0], [0.0, 0.0, 8.373152]], "positions": [[1.287675, 1.573825, -0.209341], [4.149175, 1.287675, 0.209341], [1.573825, 4.435325, -0.209341], [4.435325, 4.149175, 0.209341], [0.286133, 0.0, 2.093288], [2.575367, 2.8615, 2.093288], [1.287675, 1.573825, 4.395917], [4.149175, 1.287675, 3.977235], [1.573825, 4.435325, 4.395917], [4.435325, 4.149175, 3.977235], [-0.286133, 0.0, 6.279864], [3.147633, 2.8615, 6.279864], [0.0, 0.0, 0.0], [2.8615, 2.8615, 0.0], [0.0, 0.0, 4.186576], [2.8615, 2.8615, 4.186576], [2.8615, 0.0, 2.093288], [0.0, 2.8615, 2.093288], [2.8615, 0.0, 6.279864], [0.0, 2.8615, 6.279864]]}, "structure_after_relaxing_A": {"symbols": ["O", "O", "O", "O", "O", "O", "O", "O", "O", "O", "O", "O", "Zr", "Zr", "Zr", "Zr", "Pb", "Pb", "Pb", "Pb"], "cell": [[5.723, 0.0, 0.0], [0.0, 5.723, 0.0], [0.0, 0.0, 8.432776]], "positions": [[1.149236, 1.710509, 8.192827], [4.010736, 1.150991, 0.239949], [1.712264, 4.572009, 8.192827], [4.573764, 4.012491, 0.239949], [0.344603, 0.050355, 2.108194], [2.516897, 2.911855, 2.108194], [1.149236, 1.710509, 4.456337], [4.010736, 1.150991, 3.976439], [1.712264, 4.572009, 4.456337], [4.573764, 4.012491, 3.976439], [5.378397, -0.050355, 6.324582], [3.206103, 2.811145, 6.324582], [0.0, -0.0, 0.0], [2.8615, 2.8615, 0.0], [0.0, -0.0, 4.216388], [2.8615, 2.8615, 4.216388], [2.846385, -0.102291, 2.108194], [0.015115, 2.759209, 2.108194], [2.876615, 0.102291, 6.324582], [-0.015115, 2.963791, 6.324582]]}}], "superlattice": {"thicknesses_A": {"PbZrO₃": 23.2, "Sr₀.₅Pb₀.₅Zr₀.₂₅Ti₀.₇₅O₃": 25.5}, "atoms_held": [1, 3, 6, 8, 11, 14, 17, 20, 23, 26, 29, 31, 34, 36, 39, 42, 45, 48, 51, 53, 56, 59, 63, 66, 70, 73, 76, 79, 82, 85, 89, 92, 95, 98, 102, 105, 108, 111, 115, 118], "structure_before_relaxing_A": {"symbols": ["O", "O", "O", "O", "O", "O", "O", "O", "O", "O", "O", "O", "O", "O", "O", "O", "O", "O", "O", "O", "O", "O", "O", "O", "O", "O", "O", "O", "O", "O", "O", "O", "O", "Zr", "Zr", "Zr", "Zr", "Zr", "Zr", "Zr", "Zr", "Zr", "Zr", "Zr", "Pb", "Pb", "Pb", "Pb", "Pb", "Pb", "Pb", "Pb", "Pb", "Pb", "Pb", "O", "O", "O", "O", "O", "O", "O", "O", "O", "O", "O", "O", "O", "O", "O", "O", "O", "O", "O", "O", "O", "O", "O", "O", "O", "O", "O", "O", "O", "O", "O", "O", "O", "O", "O", "O", "O", "O", "O", "Zr", "Zr", "Zr", "Ti", "Ti", "Ti", "Ti", "Ti", "Ti", "Ti", "Ti", "Ti", "Ti", "Sr", "Sr", "Sr", "Pb", "Pb", "Pb", "Sr", "Sr", "Sr", "Sr", "Pb", "Pb", "Pb"], "cell": [[5.723, 0.0, 0.0], [0.0, 5.723, 0.0], [-0.008632, -0.004085, 48.663195]], "positions": [[1.140604, 1.706424, 48.423246], [1.149236, 1.710509, 8.192827], [1.149236, 1.710509, 16.625603], [4.010736, 1.150991, 8.672725], [4.010736, 1.150991, 17.105501], [1.703632, 4.567924, 48.423246], [1.712264, 4.572009, 8.192827], [1.712264, 4.572009, 16.625603], [4.573764, 4.012491, 8.672725], [4.573764, 4.012491, 17.105501], [0.344603, 0.050355, 2.108194], [0.344603, 0.050355, 10.54097], [0.344603, 0.050355, 18.973746], [2.516897, 2.911855, 2.108194], [2.516897, 2.911855, 10.54097], [2.516897, 2.911855, 18.973746], [1.149236, 1.710509, 4.456337], [1.149236, 1.710509, 12.889113], [1.149236, 1.710509, 21.321889], [4.010736, 1.150991, 3.976439], [4.010736, 1.150991, 12.409215], [4.010736, 1.150991, 20.841991], [1.712264, 4.572009, 4.456337], [1.712264, 4.572009, 12.889113], [1.712264, 4.572009, 21.321889], [4.573764, 4.012491, 3.976439], [4.573764, 4.012491, 12.409215], [4.573764, 4.012491, 20.841991], [5.378397, 5.672645, 6.324582], [5.378397, 5.672645, 14.757358], [3.206103, 2.811145, 6.324582], [3.206103, 2.811145, 14.757358], [3.206103, 2.811145, 23.190134], [0.0, 0.0, 0.0], [0.0, 0.0, 8.432776], [0.0, 0.0, 16.865552], [2.8615, 2.8615, 8.432776], [2.8615, 2.8615, 16.865552], [0.0, 0.0, 4.216388], [0.0, 0.0, 12.649164], [0.0, 0.0, 21.08194], [2.8615, 2.8615, 4.216388], [2.8615, 2.8615, 12.649164], [2.8615, 2.8615, 21.08194], [2.846385, 5.620709, 2.108194], [2.846385, 5.620709, 10.54097], [2.846385, 5.620709, 18.973746], [0.015115, 2.759209, 2.108194], [0.015115, 2.759209, 10.54097], [0.015115, 2.759209, 18.973746], [2.876615, 0.102291, 6.324582], [2.876615, 0.102291, 14.757358], [5.707885, 2.963791, 6.324582], [5.707885, 2.963791, 14.757358], [5.707885, 2.963791, 23.190134], [1.498103, 1.45421, 24.936081], [1.495447, 1.452953, 32.773946], [1.492791, 1.451696, 40.611811], [4.217684, 1.448254, 25.359322], [4.215028, 1.446997, 33.197187], [4.212372, 1.44574, 41.035052], [4.218348, 1.448568, 0.209722], [1.503988, 4.274118, 24.939878], [1.501332, 4.272861, 32.777743], [1.498676, 4.271604, 40.615608], [4.223569, 4.268161, 25.36312], [4.220913, 4.266904, 33.200985], [4.218257, 4.265647, 41.03885], [4.224233, 4.268475, 0.21352], [0.287461, 0.001284, 27.190148], [0.284805, 2.7e-05, 35.028013], [0.282149, -0.00123, 42.865878], [2.628678, 2.858935, 27.135784], [2.626022, 2.857678, 34.973649], [2.623366, 2.856421, 42.811514], [1.440955, 1.419754, 29.263863], [1.438299, 1.418497, 37.101728], [1.435643, 1.41724, 44.939593], [4.277822, 1.419582, 28.875971], [4.275166, 1.418325, 36.713836], [4.27251, 1.417068, 44.551701], [1.441194, 4.301533, 29.261094], [1.438538, 4.300276, 37.098959], [1.435882, 4.299019, 44.936824], [4.278061, 4.301361, 28.873202], [4.275405, 4.300104, 36.711067], [4.272749, 4.298847, 44.548932], [5.434211, -0.001912, 23.109052], [5.431555, 5.719831, 30.946917], [5.428899, 5.718574, 38.784782], [5.426243, 5.717317, 46.622647], [3.090338, 2.86218, 31.001281], [3.087682, 2.860923, 38.839146], [3.085026, 2.859666, 46.677011], [-0.000664, -0.000314, 25.1496], [-0.00332, -0.001571, 32.987465], [-0.005976, -0.002828, 40.82533], [2.860836, 2.861186, 25.1496], [2.85818, 2.859929, 32.987465], [2.855524, 2.858672, 40.82533], [2.8615, 2.8615, -0.0], [-0.001992, -0.000943, 29.068533], [-0.004648, -0.0022, 36.906398], [-0.007304, -0.003457, 44.744263], [2.859508, 2.860557, 29.068533], [2.856852, 2.8593, 36.906398], [2.854196, 2.858043, 44.744263], [2.848019, -0.001106, 27.149762], [2.845363, -0.002363, 34.987627], [2.842707, 5.71938, 42.825492], [5.60116, 2.861362, 27.178394], [5.598504, 2.860105, 35.016259], [5.595848, 2.858848, 42.854124], [2.873653, 0.000478, 23.149438], [2.870997, -0.000779, 30.987303], [2.868341, -0.002036, 38.825168], [2.865685, -0.003293, 46.663033], [0.117856, 2.859753, 30.958671], [0.1152, 2.858496, 38.796536], [0.112544, 2.857239, 46.634401]]}, "structure_after_relaxing_A": {"symbols": ["O", "O", "O", "O", "O", "O", "O", "O", "O", "O", "O", "O", "O", "O", "O", "O", "O", "O", "O", "O", "O", "O", "O", "O", "O", "O", "O", "O", "O", "O", "O", "O", "O", "Zr", "Zr", "Zr", "Zr", "Zr", "Zr", "Zr", "Zr", "Zr", "Zr", "Zr", "Pb", "Pb", "Pb", "Pb", "Pb", "Pb", "Pb", "Pb", "Pb", "Pb", "Pb", "O", "O", "O", "O", "O", "O", "O", "O", "O", "O", "O", "O", "O", "O", "O", "O", "O", "O", "O", "O", "O", "O", "O", "O", "O", "O", "O", "O", "O", "O", "O", "O", "O", "O", "O", "O", "O", "O", "O", "Zr", "Zr", "Zr", "Ti", "Ti", "Ti", "Ti", "Ti", "Ti", "Ti", "Ti", "Ti", "Ti", "Sr", "Sr", "Sr", "Pb", "Pb", "Pb", "Sr", "Sr", "Sr", "Sr", "Pb", "Pb", "Pb"], "cell": [[5.723, 0.0, 0.0], [0.0, 5.723, 0.0], [-0.008632, -0.004085, 48.663195]], "positions": [[1.427644, 1.527461, 48.508169], [1.149236, 1.710509, 8.192827], [1.142515, 1.716041, 16.637474], [4.010736, 1.150991, 8.672725], [4.008992, 1.150641, 17.099472], [1.508246, 4.324271, 48.55029], [1.712264, 4.572009, 8.192827], [1.70648, 4.569013, 16.612107], [4.573764, 4.012491, 8.672725], [4.572127, 4.014326, 17.097086], [0.287414, 0.135594, 2.12558], [0.344603, 0.050355, 10.54097], [0.335531, 0.063323, 18.960138], [2.584578, 2.952081, 2.057061], [2.516897, 2.911855, 10.54097], [2.516383, 2.913965, 18.973862], [1.105436, 1.768982, 4.358565], [1.149236, 1.710509, 12.889113], [1.120705, 1.72909, 21.271072], [3.98649, 1.118377, 4.023222], [4.010736, 1.150991, 12.409215], [3.977214, 1.121709, 20.863849], [1.750065, 4.603806, 4.376488], [1.712264, 4.572009, 12.889113], [1.737727, 4.603046, 21.324418], [4.598873, 4.000178, 3.965684], [4.573764, 4.012491, 12.409215], [4.584168, 3.990331, 20.909149], [5.407607, 5.688837, 6.318113], [5.378397, 5.672645, 14.757358], [3.185757, 2.823839, 6.304368], [3.206103, 2.811145, 14.757358], [3.137092, 2.76038, 23.188096], [0.015473, -0.078836, 0.064952], [0.0, 0.0, 8.432776], [-0.003229, -0.004337, 16.850503], [2.8615, 2.8615, 8.432776], [2.864177, 2.865255, 16.868428], [-0.001934, -0.009366, 4.222051], [0.0, 0.0, 12.649164], [0.007824, -0.036816, 21.043456], [2.890639, 2.843185, 4.172452], [2.8615, 2.8615, 12.649164], [2.851876, 2.851721, 21.099555], [2.844744, 5.494231, 2.049113], [2.846385, 5.620709, 10.54097], [2.852354, 5.628568, 18.987566], [0.130917, 2.682405, 2.078815], [0.015115, 2.759209, 10.54097], [0.035468, 2.724871, 18.965818], [2.888442, 0.078609, 6.29898], [2.876615, 0.102291, 14.757358], [5.708899, 2.935079, 6.310491], [5.707885, 2.963791, 14.757358], [5.675029, 2.72416, 23.174972], [1.488502, 1.483974, 24.994552], [1.495447, 1.452953, 32.773946], [1.336157, 1.58779, 40.653829], [4.241895, 1.484894, 25.41126], [4.215028, 1.446997, 33.197187], [4.071171, 1.344379, 40.984741], [4.203763, 1.468927, 0.181867], [1.53444, 4.320008, 24.96932], [1.501332, 4.272861, 32.777743], [1.554654, 4.3774, 40.657747], [4.200699, 4.312611, 25.297012], [4.220913, 4.266904, 33.200985], [4.258253, 4.202229, 41.006542], [4.215213, 4.28574, 0.170954], [0.26659, 0.157713, 27.205693], [0.284805, 2.7e-05, 35.028013], [0.217202, 0.155456, 42.888325], [2.646959, 2.934962, 27.138628], [2.626022, 2.857678, 34.973649], [2.606484, 2.900414, 42.817748], [1.479646, 1.501771, 29.270404], [1.438299, 1.418497, 37.101728], [1.413747, 1.546296, 44.918324], [4.242291, 1.49765, 28.867112], [4.275166, 1.418325, 36.713836], [4.182689, 1.432027, 44.615979], [1.433601, 4.383009, 29.248122], [1.438538, 4.300276, 37.098959], [1.428017, 4.414415, 44.897297], [4.28593, 4.382776, 28.929811], [4.275405, 4.300104, 36.711067], [4.272242, 4.345425, 44.649661], [5.425069, 0.175912, 23.120936], [5.4395, 5.884343, 30.941592], [5.428899, 5.718574, 38.784782], [5.493196, 5.879287, 46.660592], [3.112468, 2.894383, 31.018889], [3.087682, 2.860923, 38.839146], [2.996064, 2.89694, 46.719743], [-0.008568, -0.083078, 25.150579], [-0.00332, -0.001571, 32.987465], [-0.000561, -0.053548, 40.827213], [2.833725, 2.83472, 25.188147], [2.85818, 2.859929, 32.987465], [2.925108, 2.825606, 40.824357], [2.916581, 2.798792, 0.00332], [-0.007789, -0.196895, 29.075621], [-0.004648, -0.0022, 36.906398], [-0.008744, -0.196386, 44.783385], [2.854785, 2.738505, 29.083081], [2.856852, 2.8593, 36.906398], [2.928157, 2.725607, 44.761455], [2.834428, -0.096597, 27.154646], [2.845363, -0.002363, 34.987627], [2.86047, 5.583487, 42.836089], [5.63088, 2.616732, 27.163003], [5.598504, 2.860105, 35.016259], [5.892184, 2.629608, 42.863477], [2.874093, 0.04333, 23.226593], [2.870349, -0.075383, 31.001653], [2.868341, -0.002036, 38.825168], [2.89382, -0.109097, 46.708858], [0.052003, 2.686073, 30.984137], [0.1152, 2.858496, 38.796536], [0.168694, 2.643385, 46.700699]]}}, "run_times": ["r²SCAN relaxation of a strained layer in the DFT code, 4 runs (20 atoms): 37 to 75 s each on 16 vCPUs (AMD EPYC, Intel Xeon).", "r²SCAN bands and permittivity of a strained layer in the DFT code, 2 runs (20 atoms): 54 to 116 s each on 16 vCPUs (AMD EPYC).", "r²SCAN, HSE06, dielectric-dependent hybrid and spin–orbit levels of a strained layer in the DFT code, 2 runs (20 atoms): 137 to 374 s each on 16 vCPUs (AMD EPYC).", "r²SCAN relaxation of the superlattice (120 atoms): 461 s on 16 vCPUs (Intel Xeon)."]}